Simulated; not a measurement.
{"formula": "Ba4Mg3Ag2", "space_group": "C2/m", "property": "electric field gradients and quadrupole couplings", "method": {"name": "r²SCAN", "program": "dft", "known_error": "These runs use the DFT code's usual PAW data, as the ground state did."}, "notes": ["The gradients are for atoms at rest. Vzz is the tensor's principal value of largest size. A coupling is the size of eQVzz/h, for the isotope's tabulated quadrupole moment Q (Stone, IAEA, INDC(NDS)-0833, 2021). A site's number counts its element's sites in the structure's order."], "caution": "Some of these results are doubtful; see the notes after them.", "structure": {"cell": {"a": 18.726, "b": 4.546, "c": 8.577, "beta": 110.91}, "sites": [["Ba", "4i", 0.2295, 0, 0.1917], ["Ba", "4i", 0.423, 0, 0.6245], ["Mg", "2a", 0, 0, 0], ["Mg", "4i", 0.0936, 0, 0.7516], ["Ag", "4i", 0.4087, 0, 0.0468]], "relaxed_in": "r²SCAN", "starting_structure": "a calculated one from the Alexandria database"}, "values": {"sites": {"Ba1": {"Vzz_1e21_V_per_m2": 6.08, "asymmetry": 0.25, "isotope": "137Ba", "quadrupole_coupling_size_MHz": 34.7, "highest_NQR_line_MHz": 17.5}, "Ba2": {"Vzz_1e21_V_per_m2": 5.3, "asymmetry": 0.34, "isotope": "137Ba", "quadrupole_coupling_size_MHz": 30.2, "highest_NQR_line_MHz": 15.4}, "Mg1": {"Vzz_1e21_V_per_m2": 1.13, "asymmetry": 0.58, "Vzz_axis": "at 84° to its shortest bond (to Ag)", "isotope": "25Mg", "quadrupole_coupling_size_MHz": 5.42, "highest_NQR_line_MHz": 1.54}, "Mg2": {"Vzz_1e21_V_per_m2": 0.57, "asymmetry": 0.05, "isotope": "25Mg", "quadrupole_coupling_size_MHz": 2.74, "highest_NQR_line_MHz": 0.822}, "Ag": {"Vzz_1e21_V_per_m2": 7.95, "asymmetry": 0.38}}}, "ground_state": {"method": "r²SCAN", "program": "dft", "energy_above_hull_meV_per_atom": 41, "magnetic_order": "ferrimagnetic", "kind_of_order_is_decided_in_this_method": false}, "notes_on_the_results": {"notes": ["At Ba1, Ba2 and Ag, a coarser mesh of k-points may change the gradient by up to a quarter, or by 0.04 × 10²¹ V/m² where it is small.", "The gradients are those of the magnetic state, whose order, uneven filling of the orbitals or slight distortion can give a site a gradient or an asymmetry that the structure's symmetry forbids. Where it makes a site's atoms differ, the largest is given. Vzz runs from +5.71 to +6.08 at Ba1 and from +5.11 to +5.30 at Ba2. An NQR line leaves out the hyperfine field of that order, which would split it.", "The remaining notes are on the crystal's structure and ground state.", "The magnetic order is undecided, since a rougher run with opposed spins, which are slight within the atomic spheres, ended near or below parallel spins and wasn't followed up. DFT often gives a metal weak moments that the real one lacks, so this one's may not be real."]}, "run_times": {"this_property": ["r²SCAN single point with electric field gradients (9 atoms, 1,280 k-points, spin-polarised): 11 min on 16 vCPUs (Intel Xeon).", "r²SCAN single point with electric field gradients on a coarser k-mesh as a check (9 atoms, 648 k-points, spin-polarised): 3.0 min on 16 vCPUs (Intel Xeon).", "Together these used 3.9 vCPU-hours."]}}